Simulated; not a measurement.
{"formula": "CuSb2Xe2F16", "space_group": "P2_1/c", "property": "Mössbauer parameters", "of": {"nucleus": "121Sb"}, "method": {"name": "r²SCAN+rVV10", "program": "dft", "known_error": "In our tests its isomer shifts missed 16 measured ones by 0.5 mm/s on average, and its quadrupole couplings missed 83 measured ones of various elements, three of them Sb's, by 10% in the median."}, "notes": ["The parameters are for atoms at rest. Velocities are for the γ ray of 37.13 keV. They are calculated without the U, on the structure and in the magnetic order that r²SCAN+U+rVV10 gave. The coupling is eQVzz, for the ground level's tabulated quadrupole moment Q of −543 mb (Stone, IAEA, INDC(NDS)-0833, 2021).", "The hyperfine field rests on the calculated magnetic order, leaves out its orbital and dipolar parts, and isn't given as a value. At Sb in Pd₂MnSb it was 15% too large (Phys. Rev. C 13, OSTI 7362589).", "The isomer shift is against InSb, from the density at the nucleus by a straight line that is fitted to the measured shifts of 16 sites. In our tests that line put InSb itself at +0.47 mm/s, and not at zero. How well it ranks similar crystals hasn't been tested.", "Spin–orbit coupling is left out, which can move the gradients at and beside Sb and Xe. In our tests it moved some heavy elements' by next to nothing, and Bi's in Bi₂Se₃ by over half.", "The gradients are those of the magnetic state, whose order, uneven filling of the orbitals or slight distortion can give a site a gradient or an asymmetry that the structure's symmetry forbids.", "The remaining notes are on the crystal's structure and ground state.", "In our tests on five chlorides and bromides, the gap in r²SCAN with a U was up to 1.5 eV too narrow. We have tested no fluoride, whose gap may be several eV too narrow.", "With spin–orbit coupling a gap in r²SCAN+U+rVV10 is usually too narrow, so it needn't be nearer the real one than the gap without.", "r²SCAN+U+rVV10 can choose the wrong magnetic order, or give one to a crystal that really has none."], "caution": "The crystal's structure or ground state is in some doubt; see the notes after the results.", "structure": {"cell": {"a": 5.454, "b": 14.04, "c": 9.121, "beta": 92.96}, "sites": [["Cu", "2a", 0, 0, 0], ["Sb", "4e", 0.4854, 0.0772, 0.7491], ["Xe", "4e", 0.0023, 0.1669, 0.3439], ["F", "4e", 0.0547, 0.2435, 0.5197], ["F", "4e", 0.0637, 0.5882, 0.3532], ["F", "4e", 0.1768, 0.065, 0.6496], ["F", "4e", 0.2028, 0.5871, 0.638], ["F", "4e", 0.3275, 0.0708, 0.9333], ["F", "4e", 0.3522, 0.587, 0.9266], ["F", "4e", 0.4659, 0.2104, 0.7625], ["F", "4e", 0.4673, 0.0554, 0.2455]], "relaxed_in": "r²SCAN+U+rVV10 (U = 3 eV on Cu)", "starting_structure": "a measured one from the Crystallography Open Database"}, "values": {"sites": {"Sb": {"isomer_shift_mm_per_s": 9.83, "quadrupole_coupling_mm_per_s": 2.41, "Vzz_1e21_V_per_m2": -5.5, "asymmetry": 0.68, "Vzz_axis": "towards a neighbouring F", "contact_hyperfine_field_T": null}}}, "ground_state": {"method": "r²SCAN+U+rVV10", "program": "dft", "energy_above_hull_meV_per_atom": 1, "magnetic_order": "ferromagnetic", "kind_of_order_is_decided_in_this_method": false}, "notes_on_the_results": {"notes": ["At Sb the calculation gives a contact hyperfine field of −0.4 T, counted as positive along the crystal's net spin moment.", "By Löwdin's projections, Sb's valence shell holds 0.88 s and 1.46 p electrons, of which the p orbital along the axis of Vzz holds 0.48 electrons, and the two across it 0.49 each on average. These counts move charge from anions to cations, so they compare only between sites with like neighbours, and to about 0.03 electron. In our tests an imbalance of under 0.2 electron followed the gradient poorly. In a few test crystals an s electron was worth about −19 mm/s of shift, and a p electron +1.", "The remaining notes are on the crystal's structure and ground state.", "Its volume ends 7% smaller than in the measured structure from which it began. The calculation leaves out thermal and zero-point expansion.", "The magnetic order is undecided, since the lowest states are too close to rank with confidence.", "The electrons with a U may settle in several states, and this is the lowest that a search found in this cell.", "The ground state's band edges weren't searched for again with spin–orbit coupling, so its gap with that may be too wide."]}, "run_times": {"this_property": ["r²SCAN+rVV10 single point, 3 runs (42 atoms, spin-polarised): from 86 s (16 k-points) to 2.3 min (60 k-points) on 16 vCPUs (AMD EPYC), summing to 5.8 min.", "r²SCAN+rVV10 single point with electric field gradients (42 atoms, 60 k-points, spin-polarised): 2.2 min on 16 vCPUs (AMD EPYC).", "Together these used 2.1 vCPU-hours."]}}